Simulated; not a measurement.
{"formula": "C7H15NO3", "space_group": "P2_1", "property": "relaxed structure and formation energy", "method": {"name": "r²SCAN+rVV10", "program": "dft", "known_error": "On molecular and organic crystals with hydrogen in our tests, none with a Hubbard U, it put 14 formation energies 0.1 eV per atom below their measured enthalpies, and made volumes 5% too small, on average. Its competing phases and elements may have used any of our builds. Put on one zero, their energies agreed within 0.13 meV per atom in nine of ten, but about one magnetic run in fifty ended in another state."}, "notes": ["The hull is built from a list of measured and predicted phases of these elements, in the same method. Most of those were relaxed by a learned potential and then loosely by DFT, which in a few left the potential's cell as it was.", "The formation energy leaves out zero-point energy, which matters with so much hydrogen.", "The cohesive energy is relative to free atoms, and not to free molecules.", "An organic compound can lie far above the hull and still keep, since its bonds change only over high barriers.", "The groups are judged by their atoms' distances, and leave out bonds to metals.", "A label such as C1 counts that element's sites, in the structure's order.", "The formation energy is relative to graphite, H₂ molecules, O₂ molecules and N₂ molecules.", "Our list of phases has no other structure of this formula, so none was compared.", "In a crystal of molecules, the gap in r²SCAN+rVV10 was typically 35 to 45% narrower than by G₀W₀ in our tests."], "values": {"formation_energy_eV_per_atom": -0.363, "energy_above_hull_meV_per_atom": 139, "cohesive_energy_eV_per_atom": 4.3, "band_gap_eV": 5.51, "gap_is_direct": true, "least_direct_gap_eV": 5.51, "density_g_per_cm3": 1.37, "volume_Å3_per_atom": 7.52, "magnetic_order": "none", "covalent_groups_of_non_metals_per_formula_unit": {"C7H15NO3": 1}, "dimensions_of_bonding": 0, "is_polar": true, "nearest_neighbours_Å": {"H–O": 0.99, "C–H": 1.08, "C–O": 1.25, "C–N": 1.49}, "neighbours": {"C1, C6 and C7": "3 H at 1.08 to 1.09 Å and 1 N at 1.49 Å", "C2": "2 O at 1.25 and 1.27 Å (124° apart) and 1 C at 1.52 Å", "C3": "1 H at 1.10 Å, 1 O at 1.42 Å and 2 C at 1.52 and 1.53 Å", "C4": "2 H at 1.09 and 1.10 Å (109° apart) and 2 C at 1.52 and 1.53 Å (C–C–C 112°)", "C5": "2 H at 1.09 Å (109° apart), 1 N at 1.52 Å and 1 C at 1.52 Å (N–C–C 116°)", "H1, H2, H3, H4, H6, H7, H8, H9, H10, H11, H12, H13, H14 and H15": "1 C at 1.08 to 1.10 Å", "H5": "1 O at 0.99 Å, facing 1 O at 1.66 Å (O–H···O 166°)", "O1 and O2": "1 C at 1.25 to 1.27 Å", "O3": "1 H at 0.99 Å and 1 C at 1.42 Å", "N": "4 C (3 at 1.49 and 1 at 1.52 Å)"}, "lowest_mixture_of_other_formulas": [{"formula": "CH4", "space_group": "I-43m", "share_of_atoms": 0.288, "formation_energy_eV_per_atom": -0.258, "structure_is_from": "the Materials Project"}, {"formula": "NH3·H2O", "space_group": "Pbca", "share_of_atoms": 0.269, "formation_energy_eV_per_atom": -0.675}, {"formula": "H2O", "space_group": "R-3", "share_of_atoms": 0.231, "formation_energy_eV_per_atom": -1.067, "structure_is_from": "the Materials Project"}, {"formula": "C", "share_of_atoms": 0.211}], "energy_above_that_mixture_meV_per_atom": 139}, "structure": {"cell": {"a": 7.494, "b": 5.676, "c": 9.286, "beta": 98.31}, "sites": [["C", "2a", 0.0828, 0.0021, 0.1335], ["C", "2a", 0.1783, 0.0259, 0.7133], ["C", "2a", 0.209, 0, 0.4454], ["C", "2a", 0.2724, 0.9055, 0.5983], ["C", "2a", 0.3047, 0.8519, 0.3431], ["C", "2a", 0.303, 0.7056, 0.0964], ["C", "2a", 0.4014, 0.1056, 0.1543], ["H", "2a", 0.0118, 0.3672, 0.8414], ["H", "2a", 0.0603, 0.1679, 0.1869], ["H", "2a", 0.073, 0.0293, 0.0164], ["H", "2a", 0.0627, -0.0258, 0.4194], ["H", "2a", 0.1423, 0.3304, 0.3968], ["H", "2a", 0.2033, 0.5743, 0.1154], ["H", "2a", 0.2452, 0.7157, 0.6004], ["H", "2a", 0.2586, 0.6712, 0.3494], ["H", "2a", 0.2867, 0.7577, -0.0177], ["H", "2a", 0.3876, 0.2505, 0.2281], ["H", "2a", 0.3682, 0.1578, 0.0408], ["H", "2a", 0.4178, 0.9327, 0.6223], ["H", "2a", 0.4508, 0.8588, 0.3747], ["H", "2a", 0.4402, 0.6448, 0.1328], ["H", "2a", 0.4637, 0.5298, 0.8237], ["O", "2a", -0.0095, 0.4941, 0.2945], ["O", "2a", 0.2707, 0.1461, 0.8096], ["O", "2a", 0.2516, 0.2431, 0.4404], ["N", "2a", 0.2708, 0.9188, 0.1833]], "relaxed_in": "r²SCAN+rVV10", "before_relaxation": {"source": "a measured one from the Crystallography Open Database", "space_group": "P2_1", "cell": {"a": 7.342, "b": 6.089, "c": 9.53, "beta": 97.58}, "sites": [["C", "2a", 0.0682, 0, 0.1443], ["C", "2a", 0.1647, 0.012, 0.7123], ["C", "2a", 0.2071, 0.0208, 0.4512], ["C", "2a", 0.2672, 0.9196, 0.5966], ["C", "2a", 0.302, 0.8849, 0.3471], ["C", "2a", 0.3155, 0.7547, 0.108], ["C", "2a", 0.3823, 0.1392, 0.1617], ["H", "2a", 0.004, 0.3809, 0.818], ["H", "2a", 0.031, 0.1209, 0.189], ["H", "2a", 0.061, 0.0189, 0.042], ["H", "2a", 0.07, 0.0029, 0.429], ["H", "2a", 0.174, 0.3209, 0.4], ["H", "2a", 0.23, 0.6389, 0.113], ["H", "2a", 0.236, 0.7559, 0.585], ["H", "2a", 0.264, 0.7289, 0.343], ["H", "2a", 0.311, 0.7979, 0.004], ["H", "2a", 0.35, 0.2529, 0.222], ["H", "2a", 0.371, 0.1619, 0.055], ["H", "2a", 0.384, 0.9379, 0.62], ["H", "2a", 0.431, 0.8939, 0.376], ["H", "2a", 0.44, 0.7249, 0.144], ["H", "2a", 0.489, 0.5849, 0.812], ["O", "2a", 0.0079, 0.4938, 0.3039], ["O", "2a", 0.2545, 0.0951, 0.8176], ["O", "2a", 0.2592, 0.2439, 0.455], ["N", "2a", 0.266, 0.9489, 0.1917]]}}, "measured": ["The calculation began from the structure of COD 5000282 (Gandour et al., Bioorganic Chemistry, 1985, doi:10.1016/0045-2068(85)90022-7)."], "notes_on_the_results": {"notes": ["DFT reaches this structure both by itself and after a learned potential has taken the relaxation's first steps. No distortion of lower symmetry was looked for, except any that an order of spins or orbitals brings, so the crystal may be unstable against one.", "Its volume ends 7% smaller and its cell's b ends 7% shorter than in the measured structure from which it began. The calculation leaves out thermal and zero-point expansion.", "The strongest bonds, judged by their lengths, form separate C₇H₁₅O₃N groups, and the shortest contact between those is H–O at 1.66 Å. Between atoms other than H it is O–O at 2.63 Å.", "No moments survive from a start with parallel spins.", "The band gap is direct, at the zone-boundary point k = (0.5, 0, 0). The valence bands are as high at Γ, to within 0.01 eV. Here k is in the reciprocal axes of the conventional cell."]}, "run_times": {"relaxation_and_ground_state": ["The learned potential PET-MAD, first guess at the structure, which DFT may not use (52 atoms): 22 s on 4 vCPUs (Intel Xeon).", "r²SCAN+rVV10 single point, 2 runs (52 atoms, 24 k-points, spin-polarised): 11 to 14 s each on 16 vCPUs (AMD EPYC).", "r²SCAN+rVV10 relaxation, 5 runs (52 atoms): from 9 s (18 k-points, 2 steps) to 40 s (24 k-points, 16 steps) on 16 vCPUs (AMD EPYC), summing to 1.8 min.", "r²SCAN+rVV10 single point with band energies, 2 runs (52 atoms, 24 k-points): 22 s (bands at 67 k-points) and 22 s (bands at 50 k-points) on 16 vCPUs (AMD EPYC).", "Together these used 49 vCPU-minutes."]}}